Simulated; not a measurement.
{"formula": "Pb3(AsO4)Br3", "space_group": "R3m", "property": "band gap", "method": {"name": "HSE06, without phonons or spin–orbit coupling, but for the values that name the coupling", "program": "dft", "known_error": "In our tests on ten halides of Tl or Pb, HSE06 without spin–orbit coupling missed the measured gap by 0.3 eV on average, either way."}, "notes": ["HSE06's band edges were sought on its k-mesh, at points where the ground state's bands lie at or near their edges, and where its own levels pointed to a narrower gap. So a place that symmetry doesn't fix is usually taken from those bands, and is only rough.", "The change that spin–orbit coupling makes to the gap is from HSE06 made self-consistent with it.", "In our tests on five halides of Tl or Pb, HSE06's gap with the coupling was 0.4 to 1.0 eV narrower than the measured one.", "Coordinates of k are in the reciprocal axes of the conventional cell."], "values": {"band_gap_eV": 4.54, "gap_type": "indirect", "valence_top_at": "near k = (0, 0.25, 0.45)", "conduction_bottom_at": "zone-boundary point k = (0.5, 0.5, 0)", "least_direct_gap_eV": 4.65, "least_direct_gap_at": "near k = (0, 0, 0.35)", "band_gap_with_spin_orbit_eV": 3.82, "least_direct_gap_with_spin_orbit_eV": 3.87}, "structure": {"cell": {"a": 14.531, "c": 4.674}, "sites": [["Pb", "9b", 0.1004, 0.8996, 0], ["As", "3a", 0, 0, 0.4568], ["O", "3a", 0, 0, 0.0863], ["O", "9b", 0.065, 0.935, 0.5401], ["Br", "9b", 0.1984, 0.8016, 0.5953]], "relaxed_in": "r²SCAN+rVV10", "starting_structure": "a calculated one, made by putting other elements into a structure from the Materials Project or the Crystallography Open Database and relaxing it with the learned potential PET-OMat"}, "ground_state": {"method": "r²SCAN+rVV10", "program": "dft", "energy_above_hull_meV_per_atom": 37, "band_gap_eV": 3.92, "band_gap_with_spin_orbit_eV": 3.25, "magnetic_order": "none"}, "run_times": {"this_property": ["HSE06 single point with band energies, 2 runs (11 atoms): 41 s (16 k-points, bands at 4 k-points) and 42 s (20 k-points, bands at 7 k-points) on 16 vCPUs (Intel Xeon).", "HSE06+SOC single point with band energies (11 atoms, 16 k-points, bands at 4 k-points): 3.4 min on 16 vCPUs (Intel Xeon).", "Together these used 77 vCPU-minutes."]}}